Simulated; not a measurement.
{"formula": "Hf3Ni4As4", "space_group": "I-42m", "property": "orbital make-up of the electronic states", "method": {"name": "r²SCAN, with Löwdin's projections of the states", "program": "our DFT code", "known_error": "In our tests on 61 crystals, our DFT code and VASP agreed within 0.05 eV on a centre and 1 point on a share nine times in ten, but another choice of orbitals often changes a share by 10 to 60% of itself, and typically moves a centre by 0.1 eV, or by 0.3 for an early metal's d and 0.7 for a metal's p."}, "notes": ["Our DFT code projects the states on free atoms' orbitals, made orthogonal by Löwdin's method, and our own script averages over energy, so counts and shares are approximate.", "A shell's centre is the mean energy of the middle 80% of its filled states, over all its element's atoms, and its marks are the means around their 10% and 90% points. Its count includes its share of the bonds, so a formally empty shell has one too.", "Energies are from the valence-band top, and states are counted down to −12 eV, or −17 for Hf 5d, As 4s and As 4p. A shell may have gaps between its marks, so its centre is a mean and needn't be a level. Weight in a distant band can pull a mark far out, and the centre too.", "The shares of the highest filled and the lowest empty state are means over any states that are degenerate with them. Those within 0.3 eV can differ, since a flatter band nearby can outweigh that state.", "The rest of the states lies in shells that aren't named, such as most elements' outer s, or in no orbital, as between the atoms. Most metals' empty p shells aren't projected on, so their neighbours' counts and shares take in part of that weight.", "These states are calculated without spin–orbit coupling, which would split Hf 5d."], "caution": "The crystal's structure or ground state is in some doubt; see the notes after the results.", "values": {"filled_shells": {"Hf 5d": {"electrons_per_atom": 3.1, "centre_eV": -3.06, "lower_mark_eV": null, "upper_mark_eV": -0.8}, "Ni 3d": {"electrons_per_atom": 8.9, "centre_eV": -2.23, "lower_mark_eV": -3.8, "upper_mark_eV": -1.0}, "As 4s": {"electrons_per_atom": 1.6, "centre_eV": -11.65, "lower_mark_eV": -12.4, "upper_mark_eV": -8.4}, "As 4p": {"electrons_per_atom": 3.9, "centre_eV": -3.75, "lower_mark_eV": -5.8, "upper_mark_eV": -1.0}}, "shares_within_0.3_eV_of_the_valence_band_top_percent": {"Hf 5d": 40, "Ni 3d": 36, "As 4p": 19, "the rest": 4}, "shares_within_0.3_eV_of_the_conduction_band_bottom_percent": {"Ni 3d": 41, "Hf 5d": 37, "As 4p": 16, "As 4s": 1, "the rest": 5}, "shares_of_the_highest_filled_state_percent": {"Hf 5d": 59, "Ni 3d": 22, "As 4p": 14, "the rest": 5}, "shares_of_the_lowest_empty_state_percent": {"Ni 3d": 50, "Hf 5d": 29, "As 4p": 13, "As 4s": 3, "the rest": 4}}, "structure": {"cell": {"a": 5.755, "c": 11.381}, "sites": [["Hf", "2a", 0, 0, 0], ["Hf", "4d", 0, 0.5, 0.25], ["Ni", "8i", 0.2494, 0.2494, 0.375], ["As", "4c", 0, 0.5, 0], ["As", "4e", 0, 0, 0.2559]], "relaxed_in": "r²SCAN", "starting_structure": "a calculated one from the Open Quantum Materials Database"}, "ground_state": {"method": "r²SCAN", "program": "our DFT code", "energy_above_hull_meV_per_atom": 31, "magnetic_order": "none"}, "notes_on_the_results": {"notes": ["Part of Hf 5d lies far down, among the s bands, which pull its lower mark down to −8.0 eV, so that isn't given as a value.", "The remaining notes are on the crystal's structure and ground state.", "Another structure of this formula, one from OQMD in space group Pm, lies 25 meV per atom below the crystal.", "At its size, the gap in r²SCAN is typically 20 to 40% too narrow, by our tests, and can be under half the real one."]}, "run_times": {"this_property": ["Our DFT code, r²SCAN single point with density of states (11 atoms, 6×6×6 k-mesh, 11×11×11 k-mesh for the density of states): 32 s on 16 vCPUs (AMD EPYC)."]}}